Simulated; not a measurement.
{"formula": "Ag2ScGaSe4", "space_group": "I-4", "property": "phonon spectrum", "method": {"name": "harmonic phonons by finite displacements in r²SCAN+rVV10", "program": "The DFT code for the forces and phonopy 4.13 for the dynamical matrices, with our own scripts for the force constants, their interpolation and the sums", "known_error": "In our tests of r²SCAN on insulators without moments, the highest optical frequency at Γ, without any longitudinal shift, was typically 1.3% from the measured one (91 crystals) and the entropy at 298 K 1.2% (62), with nine in ten within about 6 and 4%, but one soft polar mode was 30% too low. Those tests had phonopy's usual interpolation, and not this one, which hasn't been tested against measurement. It's least sure for the softest sound waves, which it can make too stiff or too soft, and so for the displacements, above all in layers, chains or molecules."}, "notes": ["The force constants are from frozen waves at 4 distinct wavevectors, on a superlattice that is at least 11 Å across.", "The LO–TO splitting is from Born charges and ε∞ found by perturbation theory with r²SCAN.", "The optical frequencies at Γ are without the shift of the longitudinal modes.", "The sums over the modes are given whether or not the crystal survives to each temperature, and leave out anharmonicity and thermal expansion.", "An instability between the calculated wavevectors could be missed, as could a weak one to a uniform strain.", "The Debye temperature is that of a Debye spectrum with the same mean frequency, and can lie far from the usual one, which rests on the sound waves.", "Wavevectors q are in the reciprocal axes of the conventional cell.", "The remaining notes are on the crystal's structure and ground state.", "r²SCAN+rVV10 puts Cu's and Ag's filled d levels too high, so such a compound's gap is typically 0.6 to 1.1 eV too narrow, and can close."], "structure": {"cell": {"a": 5.967, "c": 11.615}, "sites": [["Ag", "2a", 0, 0, 0], ["Ag", "2c", 0, 0.5, 0.25], ["Sc", "2b", 0, 0, 0.5], ["Ga", "2d", 0, 0.5, 0.75], ["Se", "8g", 0.2278, 0.263, 0.63]], "relaxed_in": "r²SCAN+rVV10", "starting_structure": "a calculated one from the Alexandria database"}, "values": {"has_imaginary_modes": false, "highest_frequency_cm-1": 308, "optical_frequencies_at_gamma_cm-1": [19, 19, 43, 57, 72, 72, 126, 126, 140, 151, 154, 155, 155, 169, 208, 236, 236, 241, 274, 274, 283], "highest_longitudinal_frequency_at_gamma_cm-1": 308, "frequencies_at_zone_boundary_cm-1": {"q = (1/2, 0, 1/2)": [19, 24, 33, 38, 49, 57, 66, 72, 97, 106, 116, 129, 144, 154, 157, 161, 174, 193, 238, 241, 250, 279, 282, 293], "q = (1/2, 1/2, 0)": [20, 26, 32, 33, 37, 39, 56, 75, 102, 111, 126, 126, 148, 148, 154, 156, 187, 188, 241, 243, 247, 279, 286, 287], "q = (0, 0, 1)": [21, 21, 33, 33, 38, 44, 63, 63, 102, 109, 127, 127, 148, 153, 153, 156, 184, 187, 237, 237, 260, 279, 279, 304]}, "dispersion_cm-1": {"(ζ, 0, 0)": {"ζ = 0": [0, 0, 0, 19, 19, 43, 57, 72, 73, 126, 127, 140, 151, 154, 155, 157, 169, 208, 236, 241, 243, 274, 283, 296], "ζ = 1/4*": [16, 20, 20, 31, 46, 49, 57, 70, 73, 119, 123, 137, 147, 153, 158, 159, 170, 202, 238, 240, 246, 277, 281, 295], "ζ = 1/2*": [18, 26, 31, 41, 51, 57, 62, 72, 92, 110, 117, 128, 144, 154, 157, 161, 173, 194, 239, 242, 249, 280, 284, 290], "ζ = 3/4*": [21, 28, 35, 35, 45, 47, 62, 69, 107, 109, 120, 124, 146, 153, 155, 158, 180, 188, 238, 241, 253, 280, 283, 296], "ζ = 1": [21, 21, 33, 33, 38, 44, 63, 63, 102, 109, 127, 127, 148, 153, 153, 156, 184, 187, 237, 237, 260, 279, 279, 304]}, "(ζ, ζ, 0)": {"ζ = 0": [0, 0, 0, 19, 19, 43, 57, 72, 73, 126, 127, 140, 151, 154, 155, 157, 169, 208, 236, 241, 243, 274, 283, 296], "ζ = 1/8*": [11, 16, 20, 24, 35, 47, 57, 71, 73, 121, 126, 139, 149, 152, 157, 159, 169, 205, 238, 240, 245, 275, 282, 295], "ζ = 1/4*": [19, 23, 26, 31, 49, 56, 60, 72, 73, 112, 126, 135, 148, 148, 159, 159, 173, 200, 239, 241, 246, 278, 282, 292], "ζ = 3/8*": [20, 28, 29, 33, 42, 48, 58, 74, 93, 109, 126, 130, 146, 149, 156, 158, 179, 195, 241, 242, 247, 280, 284, 288], "ζ = 1/2": [20, 26, 32, 33, 37, 39, 56, 75, 102, 111, 126, 126, 148, 148, 154, 156, 187, 188, 241, 243, 247, 279, 286, 287]}, "(0, 0, ζ)": {"ζ = 0": [0, 0, 0, 19, 19, 44, 58, 72, 72, 126, 126, 144, 151, 155, 155, 158, 169, 208, 236, 236, 250, 274, 274, 308], "ζ = 1/4*": [9, 9, 20, 20, 25, 45, 57, 71, 71, 126, 126, 142, 150, 154, 154, 157, 171, 205, 236, 236, 251, 275, 275, 308], "ζ = 1/2*": [16, 16, 24, 24, 37, 48, 62, 68, 68, 126, 126, 135, 150, 154, 154, 156, 174, 199, 237, 237, 255, 277, 277, 306], "ζ = 3/4*": [20, 20, 30, 30, 38, 45, 65, 65, 84, 123, 127, 127, 149, 153, 153, 156, 179, 192, 237, 237, 259, 279, 279, 305], "ζ = 1": [21, 21, 33, 33, 38, 44, 63, 63, 102, 109, 127, 127, 148, 153, 153, 156, 184, 187, 237, 237, 260, 279, 279, 304]}}, "density_of_states": {"bin_width_cm-1": 20, "percent_of_modes": [3, 14, 9, 8, 2, 6, 8, 16, 4, 5, 0, 4, 9, 4, 8, 0]}, "mean_frequency_cm-1": 140, "mean_frequency_by_element_cm-1": {"Ag": 72, "Sc": 224, "Ga": 173, "Se": 145}, "debye_temperature_of_the_mean_frequency_K": 268, "widest_gap_cm-1": 28, "branch_groups": [{"branches": 16, "range_cm-1": [0, 161], "kinetic_energy_percent": {"Se": 49, "Ag": 37}}, {"branches": 2, "range_cm-1": [169, 208], "kinetic_energy_percent": {"Se": 92}}, {"branches": 3, "range_cm-1": [236, 260], "kinetic_energy_percent": {"Ga": 53, "Se": 46}}, {"branches": 3, "range_cm-1": [274, 308], "kinetic_energy_percent": {"Sc": 69, "Se": 29}}], "zero_point_energy_meV_per_atom": 26.0, "vibrational_free_energy_meV_per_atom": {"50 K": 24, "100 K": 17, "200 K": -11, "298 K": -49, "600 K": -211, "1000 K": -485}, "vibrational_entropy_J_per_K_mol_atoms": {"50 K": 9.2, "100 K": 19.0, "200 K": 33.0, "298 K": 42.2, "600 K": 59.2, "1000 K": 71.8}, "isochoric_heat_capacity_J_per_K_mol_atoms": {"50 K": 10.6, "100 K": 17.5, "200 K": 22.4, "298 K": 23.7, "600 K": 24.6, "1000 K": 24.8}, "isochoric_specific_heat_at_298_K_J_per_g_K": 0.293, "mean_on_site_force_constant_N_per_m": {"Ag": 49, "Sc": 157, "Ga": 152, "Se": 124}, "rms_displacement_along_one_axis_at_298_K_Å": {"Ag": 0.228, "Sc": 0.14, "Ga": 0.138, "Se": 0.159}, "rms_displacement_along_one_axis_at_0_K_Å": {"Ag": 0.06, "Sc": 0.052, "Ga": 0.048, "Se": 0.05}, "rms_displacement_by_axis_at_298_K_Å": {"Ag": {"c": 0.235, "perpendicular to c": 0.225}, "Sc": {"c": 0.13, "perpendicular to c": 0.145}, "Ga": {"c": 0.139, "perpendicular to c": 0.138}, "Se": {"c": 0.168, "perpendicular to c": 0.154}}}, "ground_state": {"method": "r²SCAN+rVV10", "program": "dft", "energy_above_hull_meV_per_atom": 101, "magnetic_order": "none"}, "notes_on_the_results": {"notes": ["For the interpolation, each force constant, apart from the dipoles' part, which is summed by Ewald's method, is shared among its pair's periodic images, with weights that fall as the seventh power of their distance, and the shares are then adjusted to meet Born and Huang's conditions of rotational invariance and zero stress. That leaves the modes at the superlattice's own wavevectors as they were calculated.", "The zone's boundary is listed only where a wave doubles the cell. The softest mode there has 68% of its kinetic energy on Ag and 31% on Se. Ag moves furthest.", "The dispersion's lines are in the reciprocal axes of the conventional cell, and run from Γ up to the wave that doubles the primitive cell. A point with * is interpolated, which is least sure for the lowest branches, and can make a real mode imaginary, or an imaginary one real. At ζ = 0 the longitudinal modes have their shift for that direction."]}, "run_times": {"this_property": ["r²SCAN+rVV10 single point (8 atoms, 128 k-points): 15 s on 4 vCPUs (Intel Xeon).", "r²SCAN+rVV10 single point, 58 runs: from 10 s (8 atoms, 128 k-points) to 40 s (16 atoms, 64 k-points) on 16 vCPUs, summing to 22 min.", "r²SCAN DFPT permittivity and Born charges with their ground state (8 atoms, 75 k-points, further k-points of its own for the field's response): 51 s on 16 vCPUs (Intel Xeon).", "phonopy, phonon spectrum and thermal properties from given force constants (8 atoms): 2 s on 4 vCPUs (AMD EPYC).", "phonopy, phonon spectrum and thermal properties from given force constants (8 atoms): 14 s on 1 vCPU (Intel Xeon).", "phonopy, phonon density of states from given force constants (8 atoms): 6 s on 1 vCPU (Intel Xeon).", "phonopy, phonon dispersion from given force constants (8 atoms): 1 s on 1 vCPU (Intel Xeon).", "Together these used 6.2 vCPU-hours."]}}